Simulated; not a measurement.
{"formula": "Y2Ni3RhGa4", "space_group": "P-4m2", "property": "surface energy and work function", "of": {"face": "(0 0 1)", "terminations": ["Ni, with 2 Ga at 1.28 Å beneath it as cut", "Y, with Ga at 1.17 Å beneath it as cut"]}, "method": {"name": "r²SCAN on a slab", "program": "dft", "known_error": "In our r²SCAN tests, work functions were 0.2 eV too low on average and up to 0.7 (37 faces of 16 crystals), and five elements' mean surface energies within 21% of measurement; compounds' are untested."}, "notes": ["The slab has no spin, so any moment that Ni would take up at the face is left out.", "The surface stress is rough: in our test on one face of a metal, it went from 0.8 to 1.9 N/m with the mesh and the thickness.", "The cut breaks 24.2 Y–Ga (3.18 Å), 24.2 Y–Ni (3.10 Å) and 6.0 Ni–Ga (2.33 Å) bonds per nm², for the two new faces together.", "The slab's two sides differ, so its energy and stress are their means, and any pair of numbers is in the order of the terminations.", "The slab is bare and stoichiometric. A learned potential (PET-OMat) chose its cut and starting positions, from which r²SCAN relaxed it, with its middle held. A reconstruction may have been missed, and no other thickness was tried."], "structure": {"cell": {"a": 4.068, "c": 9.869}, "sites": [["Y", "2g", 0, 0.5, 0.2527], ["Ni", "1a", 0, 0, 0], ["Ni", "2g", 0, 0.5, 0.6292], ["Rh", "1b", 0.5, 0.5, 0], ["Ga", "1c", 0.5, 0.5, 0.5], ["Ga", "1d", 0, 0, 0.5], ["Ga", "2g", 0, 0.5, 0.8654]], "relaxed_in": "r²SCAN", "starting_structure": "a calculated one from the Alexandria database", "slab": {"atoms": 20, "thickness_A": 19.7, "surface_cell": {"a": 4.07, "b": 4.07, "gamma": 90.0}}}, "values": {"mean_surface_energy_J_per_m2": 1.75, "work_function_eV": [4.2, 2.72], "mean_tensile_surface_stress_averaged_over_directions_N_per_m": 0.6, "outer_atoms_move_out_from_slab_middle_A": [{"Ni": -0.03}, {"Y": -0.4}]}, "ground_state": {"method": "r²SCAN", "program": "dft", "energy_above_hull_meV_per_atom": 14, "magnetic_order": "none"}, "notes_on_the_results": {"notes": ["Another cut of this face gives 1.66 J/m², as the mean of its two sides."]}, "run_times": {"this_property": ["The learned potential PET-OMat, first guess at the structure, which DFT may not use (10 atoms): 8 s on 4 vCPUs (AMD EPYC).", "The learned potential PET-OMat, screening and relaxations of candidate slabs, 3 runs (at most 112 atoms): from 25 s (1 face) to 3.7 min (13 faces) on 16 vCPUs (Intel Xeon), summing to 4.6 min.", "r²SCAN relaxation in a fixed cell, 4 runs (cell with vacuum): from 21 s (20 atoms, 81 k-points, 4 steps) to 7.5 min (50 atoms, 28 k-points, 6 steps) on 16 vCPUs, summing to 9.3 min.", "r²SCAN single point, 7 runs: from 40 s (10 atoms, 1,350 k-points) to 2.7 min (20 atoms, 196 k-points, cell with vacuum) on 16 vCPUs, summing to 9.6 min.", "Together these used 6.3 vCPU-hours.", "These runs were for 4 cuts of its faces together."]}}